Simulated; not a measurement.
{"property": "binding of a point defect to a dislocation", "host": "Si", "host_structure": "diamond-cubic", "dislocation": "Lomer edge dislocation", "burgers_vector": "1/2⟨110⟩, 3.85 Å long", "line": "⟨110⟩", "glide_plane": "{001}", "form": "5/7 ring (rings as seen along the line)", "defect": "B in place of Si", "series": ["Substitutes for Si, and its vacancy, at the Lomer edge dislocation in Si, by defect", "B in place of Si at the dislocations of Si, by dislocation", "Substitutional B at the Lomer edge dislocation in diamond-cubic elements, by host"], "definition": "The defect's energy in the perfect crystal less that at its best place found at the core, each over the same cell without it, so that a positive value means attraction. The defect is defined by the atoms added and removed, and may take any shape. The main value has the Fermi level at the middle of each method's own gap, and on each side the charge that HSE06 makes stable there, among those found. The cores' own bands keep their filling.", "cell": "A periodic cell of 560 atoms, 15.4 Å long along the line, has two straight dislocations of opposite sign. Each lies 19 Å from the nearest other, and the cell was strained to cancel its mean stress, except along the line. One dislocation takes the defect.", "method": "Plane-wave PAW DFT in our DFT code, at 0 K, with no vibrations or spin–orbit coupling. Every run has a cutoff of 330 eV (the middle of its fade, and below the program's default for many elements) and Gaussian smearing of 0.01 eV. r²SCAN relaxed the structures, at its own lattice. The values in HSE06 and a dielectric-dependent r²SCAN hybrid (8.5% exact exchange, which is 1/ε∞ in r²SCAN) are single points on those. Each supercell's energy follows our DFT code's search for lower electronic states, magnetic ones included. The reference is a perfect supercell of 576 atoms with the same length along the line. Forces are under 0.02 eV/Å, at the k-point (¼, ¼, ¼). Charged cells have Kumagai and Oba's correction, with r²SCAN's static permittivity (a mean of 11.7), and the two cells are aligned by the potential at the atoms farthest from the cores. A charge counts only where our own test finds its carriers bound to the defect, and not spread through the cell or along a core. A carrier that only a hybrid's own relaxation would trap is missed.", "search": "At the core the learned potential PET-MAD made 65 relaxations, from unlike sites and from random leaps. At each charge of the main search another learned potential relaxed 45 starts. DFT relaxed 10 structures: the lowest of those and some sites picked for their strain or bonding, and at other charges its own lowest and some with a bond opened. The perfect crystal was searched likewise, with 3 in DFT.", "known_errors": "This kind of calculation missed its small check against measurements. In Si, r²SCAN binds neutral O 44% and neutral B 90% more strongly than measured, and neutral Au 53% more weakly, though measurements average over sites. A weaker check of sites, mostly against images of nitride alloys, passed with 9 of 10: in eight cases in GaN, AlN and diamond (four from one experiment) r²SCAN puts the solute on the observed side of the core, as its size alone would, and in GaN it picks the dislocation that gathers more Al, but not the one that gathers more Mg. Binding energies in other hosts, and the charge levels, are unchecked. In 15 repeats, a cell with 1.8 times the atoms changed r²SCAN's binding by 0.025 eV (3%) on average, and by up to 0.08 eV (20%) for a charged dopant in GaAs. In 5, a longer line changed it by 0.016 eV (1%) on average. In 29 random cases, two searches from different seeds, one twice as wide and neither with exchanges of atoms, gave main values within 0.05 eV in 25. For a vacancy and an interstitial in SiC they differed by 0.6 and 0.7 eV (19 and 66%). In 6 cases the energy at some charge differed by over 0.1 eV, so the other charges and the levels are less sure. On 67 bindings in 14 semiconductors, r²SCAN in VASP differed by 0.024 eV (2%) on average, and at most by 0.18 eV (43%), for Cu in InP. That leaves out five in which VASP ended in another spin state, and those in which it gave no value. In 58 tests of r²SCAN, PBEsol and RPBE on small cells, these settings gave forces within 0.5% of those at 600 eV with the default cores.", "doubts": ["Some of these results are doubtful; see the notes after them."], "charge": {"at_the_core": -1, "in_the_perfect_crystal": -1}, "binding_energy_eV": {"r²SCAN": 0.85, "HSE06": 0.86, "dielectric-dependent r²SCAN hybrid": 0.87}, "agreement": "All find attraction. They span 0.02 eV, or 2% of their mean size.", "by_charge": {"+1": {"r²SCAN at the core": "leaves holes in a band", "r²SCAN in the perfect crystal": "leaves holes in a band"}, "0": {"r²SCAN at the core": "leaves holes in a band", "r²SCAN in the perfect crystal": "leaves holes in a band"}, "−1": {"r²SCAN at the core": "4 Si at 1.98–2.01 Å, 0.0 μB", "r²SCAN in the perfect crystal": "4 Si at 2.08 Å, 0.0 μB", "binding_eV": {"r²SCAN": 0.85, "HSE06": 0.86}}}, "charge_levels": {"about": "Transitions between the charges that count, in eV above the perfect crystal's valence edge, so with no shallow, hydrogen-like ones. HSE06 has only the charges that r²SCAN makes stable in or near its gap, at the core or in the crystal. The core's are given only within the window in which the clean core stays neutral, as judged by the clean array's bands and by opening a bond to trap two carriers.", "r²SCAN": {"crystal's_gap": 0.77, "in_the_perfect_crystal": "none found", "window": [0.21, 0.54], "at_the_core": "none found", "binding_eV_with_the_Fermi_level_at_the_window's_ends": [0.85, 0.85]}, "HSE06": {"crystal's_gap": 1.15, "in_the_perfect_crystal": "none found", "window": [0.23, 0.93], "at_the_core": "none found", "binding_eV_with_the_Fermi_level_at_the_window's_ends": [0.86, 0.86]}}, "by_place": {"about": "r²SCAN's binding at each unlike place that it relaxed, with the charge −1 there and in the perfect crystal. ", "columns": ["x from the core's middle (Å)", "y", "the clean site's volume (% over the crystal's)", "nearest atoms", "binding (eV)"], "rows": [[0.0, 4.0, -10.9, "4 Si at 1.98–2.01 Å", 0.85], [0.0, 5.2, -8.4, "4 Si at 2.00–2.01 Å", 0.75], [3.6, 3.7, -7.1, "4 Si at 2.00–2.05 Å", 0.58], [-9.7, -7.6, -0.1, "4 Si at 2.05–2.10 Å", 0.04, "between the dislocations"], [0.0, -3.2, 20.7, "4 Si at 2.13–2.33 Å", -0.91]]}, "structures_in_r²SCAN": {"about": "Of the main states. Atoms are given in Å from the guest, with z along the line, and at the core y normal to {001}. The crystal's nearest neighbours are 2.36 Å apart. A Löwdin charge depends on its basis, and suits only a comparison of the two places.", "clean_core": {"period_ang": 3.85, "in_7.70_ang_of_line": {"rings_of_3_4_5_or_7_atoms": {"5": 4, "7": 4}, "atoms_without_their_four_usual_neighbours": {}}, "shortest_and_longest_bonds_ang": {"Si–Si": [2.27, 2.56]}, "least_and_greatest_bond_angle_deg": [96, 129]}, "at_the_core": {"ang_from_the_core's_middle": 4.0, "side": "the extra half-plane's (compressed)", "clean_site's_Voronoi_volume_percent_over_the_crystal's": -10.9, "clean_site's_neighbours": {"Si": 4}, "electron's_potential_energy_at_the_clean_site_over_the_far_atoms'_eV": 0.61, "nearest_atoms": "4 Si at 1.98–2.01 Å", "ang_off_its_site": 0.02, "host_atoms_that_moved_over_0.3_bonds": 0, "Lowdin_charge_e": -0.86, "moment_added_to_the_cell_muB": 0.0, "charge_correction_eV": 0.06, "atoms": ["B 0.00 0.00 0.00", "Si -1.50 -1.29 0.00", "Si 1.50 -1.29 0.00", "Si 0.00 1.10 -1.68", "Si 0.00 1.10 1.68", "Si -1.19 -2.67 1.89", "Si 1.19 -2.67 -1.89", "Si 1.19 -2.67 1.89", "Si -1.19 -2.67 -1.89", "Si 3.55 -0.24 0.00", "Si -3.55 -0.24 0.00", "Si -1.86 2.44 -1.90", "Si 1.86 2.44 1.90", "Si -1.86 2.44 1.90", "Si 1.86 2.44 -1.90", "Si 0.00 0.05 -3.76", "Si 0.00 0.05 3.76", "Si -1.93 3.76 0.00", "Si 1.93 3.76 0.00"]}, "in_the_perfect_crystal": {"nearest_atoms": "4 Si at 2.08 Å", "ang_off_its_site": 0.0, "host_atoms_that_moved_over_0.3_bonds": 0, "Lowdin_charge_e": -0.76, "moment_added_to_the_cell_muB": 0.0, "charge_correction_eV": 0.06, "atoms": ["B 0.00 0.00 0.00", "Si -1.96 -0.69 0.00", "Si 0.00 2.08 0.00", "Si 0.98 -0.69 1.70", "Si 0.98 -0.69 -1.70", "Si -2.19 -3.07 0.00", "Si -1.08 3.08 1.87", "Si -1.08 3.08 -1.87", "Si -3.27 -0.01 1.87", "Si -3.27 -0.01 -1.87", "Si 2.16 3.08 0.00", "Si 1.09 -3.07 1.90", "Si 3.26 -0.01 1.90", "Si 1.09 -3.07 -1.90", "Si 3.26 -0.01 -1.90", "Si 0.01 -0.01 3.78", "Si 0.01 -0.01 -3.78"]}}, "notes_on_the_results": {"doubts": ["Neutral B's stronger r²SCAN binding, of the Frank and Lomer dislocations, is 90% above the measured 0.55 eV.", "So whatever happens over about 5 Å from a core may owe more to the cell than to a lone dislocation."]}, "run_times": ["r²SCAN relaxation of the host alone in the dipole's cell, with a search for lower electronic states, in our DFT code (560 atoms): 302 s on 32 vCPUs (AMD EPYC).", "a search of a defect's sites and shapes, with the learned potential PET-MAD, 2 runs (560 to 576 atoms): 214 to 239 s each on 16 vCPUs (AMD EPYC).", "r²SCAN relaxation of the defect in the dipole's cell, with a search for lower electronic states, in our DFT code, 10 runs (560 atoms): 281 to 1,013 s each on 32 vCPUs (AMD EPYC).", "relaxations with a learned potential, and not DFT, 6 runs (560 to 576 atoms): 5 to 9 s each on one shared H100.", "HSE06 single point of the defect in the dipole's cell, with a search for lower electronic states, in our DFT code (560 atoms): 48 s on one H100.", "HSE06 single point of the host alone in the dipole's cell, with a search for lower electronic states, in our DFT code (560 atoms): 49 s on one H100.", "r²SCAN relaxation of carriers that the clean core traps, in the dipole's cell, with a search for lower electronic states, in our DFT code, 2 runs (560 atoms): 529 to 591 s each on 32 vCPUs (AMD EPYC).", "dielectric-dependent r²SCAN hybrid single point of the defect in the dipole's cell, with a search for lower electronic states, in our DFT code (560 atoms): 54 s on one H200.", "dielectric-dependent r²SCAN hybrid single point of the host alone in the dipole's cell, with a search for lower electronic states, in our DFT code (560 atoms): 56 s on one H200.", "r²SCAN relaxation of the host alone in the perfect supercell, with a search for lower electronic states, in our DFT code (576 atoms): 321 s on 32 vCPUs (AMD EPYC).", "r²SCAN relaxation of the defect in the perfect supercell, with a search for lower electronic states, in our DFT code, 3 runs (576 atoms): 310 to 708 s each on 32 vCPUs (AMD EPYC).", "HSE06 single point of the defect in the perfect supercell, with a search for lower electronic states, in our DFT code (576 atoms): 45 s on one H200.", "HSE06 single point of the host alone in the perfect supercell, with a search for lower electronic states, in our DFT code (576 atoms): 47 s on one H100.", "dielectric-dependent r²SCAN hybrid single point of the defect in the perfect supercell, with a search for lower electronic states, in our DFT code (576 atoms): 60 s on one H200.", "dielectric-dependent r²SCAN hybrid single point of the host alone in the perfect supercell, with a search for lower electronic states, in our DFT code (576 atoms): 56 s on one H200."]}